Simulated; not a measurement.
{"formula": "Ti5InGa4", "space_group": "P4/mmm", "property": "plasma frequency and Fermi velocity", "method": {"name": "r²SCAN", "program": "The DFT code and BoltzTraP2 26.3.1", "known_error": "In our tests on 28 metals, its plasma frequencies missed the measured ones by 13% in the median and were mostly too high, most of all in the magnets Fe and FeSn, at 1.7 and 2.6 times the measured."}, "notes": ["BoltzTraP2 interpolated the bands from 867 irreducible k-points. The sums over the Fermi surface are at 300 K, without spin–orbit coupling. The plasma frequency is Drude's, unscreened. All electrons are taken to have one mean free path λ, which isn't calculated. Correlations that make electrons heavier are left out."], "values": {"plasma_frequency_eV": 4.35, "rms_fermi_velocity_1e5_m_per_s": 4.26, "resistivity_times_mean_free_path_1e-16_ohm_m2": 11.7, "lowest_plasma_frequency_eV": 2.39, "highest_plasma_frequency_eV": 5.05, "resistivity_times_mean_free_path_along_best_axis_1e-16_ohm_m2": 8.58, "resistivity_times_mean_free_path_along_worst_axis_1e-16_ohm_m2": 43.2}, "structure": {"cell": {"a": 2.843, "c": 19.969}, "sites": [["Ti", "1a", 0, 0, 0], ["Ti", "2g", 0, 0, 0.1955], ["Ti", "2g", 0, 0, 0.3867], ["In", "1d", 0.5, 0.5, 0.5], ["Ga", "2h", 0.5, 0.5, 0.0974], ["Ga", "2h", 0.5, 0.5, 0.2917]], "relaxed_in": "r²SCAN", "starting_structure": "a calculated one from the Alexandria database"}, "ground_state": {"method": "r²SCAN", "program": "dft", "energy_above_hull_meV_per_atom": 18, "magnetic_order": "none"}, "notes_on_the_results": {"notes": ["The plasma frequency is 5.05 eV in the ab plane and 2.39 along c, with a root mean square of 4.35. On their own k-mesh, these sums have 0.64 states per eV and atom at the Fermi level.", "The resistivity times λ is 8.58 × 10⁻¹⁶ Ω m² in the ab plane and 43.2 along c, with a harmonic mean of 11.7."]}, "run_times": {"this_property": ["r²SCAN single point with band energies (10 atoms, 288 k-points, bands at 70 k-points): 20 s on 4 vCPUs (AMD EPYC).", "r²SCAN single point with band energies, 6 runs (10 atoms, 288 k-points): from 7 s (bands at 155 k-points) to 22 s (bands at 867 k-points) on 16 vCPUs, summing to 97 s.", "BoltzTraP2, band interpolation and Boltzmann transport, 4 runs (10 atoms, 7 bands): from 4 s (70 irreducible k-points) to 8 s (867 irreducible k-points) on 4 vCPUs (AMD EPYC), summing to 23 s.", "Together these used 29 vCPU-minutes."]}}